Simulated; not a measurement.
{"formula": "CdZnS2", "space_group": "Pna2_1", "property": "point defect", "of": {"defect": "Zn on Cd's site"}, "method": {"name": "r²SCAN supercell at one k-point, searched from several starting structures in PBEsol, corrected for its size, and set against HSE06's band edges", "program": "VASP 6.6.1, with our DFT code for the band edges and the permittivity, and pydefect 0.10.1 for the correction"}, "notes": ["Charges from +2 to −2 were calculated, in a supercell of 48 atoms whose images lie 9.5 Å apart. There, at one mean-value k-point, away from Γ, VASP relaxed 17 defect structures with PBEsol, and then, with r²SCAN, the best at each charge that the defect held. A relaxation stops, often at its first step in the second functional, once it is predicted to gain under 4 meV more in the first or 8 meV in the second, and that gain is counted. One that runs out of steps may have up to 50 meV left. The size correction (after Kumagai and Oba) uses a static permittivity of 8.6 to 9.2 by axis.", "An electron that might trap itself beside it wasn't sought. Only the nearest neighbours are listed, so longer bonds may be left out. HSE06 often makes so wide a gap too narrow, by a few tenths of an eV or, in the widest, by over 2 eV, so levels may lie further from one edge or both than is given, and one just inside the true gap may be missed. The edges' error also passes into the formation energies of charged states, and of those with a shallow or localised carrier.", "The remaining notes are on the crystal's structure and ground state.", "The gap in r²SCAN is typically 20 to 30% too narrow, by our tests."], "structure": {"cell": {"a": 6.866, "b": 7.988, "c": 6.5}, "sites": [["Cd", "4a", 0.0876, 0.1235, 0], ["Zn", "4a", 0.0781, 0.6261, -0.0003], ["S", "4a", 0.0678, 0.6115, 0.6402], ["S", "4a", 0.097, 0.1386, 0.6083]], "relaxed_in": "r²SCAN", "starting_structure": "a calculated one from the Alexandria database"}, "values": {"host_band_gap_eV": 2.69, "stable_charges": [0], "transition_levels": [], "formation_energy_with_fermi_level_at_valence_band_top_eV": {"+2": 0.73, "0": 0.1}, "formation_energy_with_fermi_level_in_mid_gap_eV": 0.1, "growth_for_these_energies": {"favours_the_defect": "most", "chemical_potentials_from_elements_at_0_K_eV": {"Zn": -0.34, "Cd": 0.0}, "in_equilibrium_with": ["the phases into which the crystal would decompose, in its place", "solid CdS from the Materials Project", "solid ZnS from the Materials Project"]}}, "ground_state": {"method": "r²SCAN", "program": "our DFT code", "energy_above_hull_meV_per_atom": 6, "magnetic_order": "none"}, "notes_on_the_results": {"notes": ["Aligned by the mean electrostatic potential, HSE06's valence-band top lies 0.42 eV below r²SCAN's, and its conduction-band bottom 0.19 eV above r²SCAN's, whose gap is 2.07 eV with the supercell's settings. Unless it is said below, a deep level stays put while those edges move, so its depth changes by that edge's shift.", "The defect is neutral at every Fermi level, with no level in the gap. No positive state was found to be stable in the gap (though the crossing (+2/0) lies only 0.32 eV inside the valence band).", "At a charge of 0, it has 4 S at 2.38 Å, where Cd had 4 S at 2.54 Å.", "At a charge of +2 it or the atoms near it can rearrange, but the best such structure that was found misses being stable by 0.63 eV where it comes nearest: it has 4 S at 2.25 to 2.46 Å, where Cd had 4 S at 2.54 Å, and lies 0.5 Å off the site, and one S atom has moved 1.2 Å off its site, and two S have formed a bond of 2.14 Å.", "These energies put the crystal 6 meV per atom above its competing phases of other formulas, which is within the functional's error, so it is taken as level with them, which narrows the chemical potentials' range or fixes them."], "on_the_method": {"known_error": "This sort of defect wasn't checked systematically, but donors' levels deeper than 0.1 eV were 0.4 eV from measured ones on average, and anion vacancies' 0.6 eV; formation energies were 0.5 eV off for Schottky and Frenkel pairs, nearly all in halides, and a like calculation of neutral oxygen vacancies was 0.8 eV off."}}, "run_times": {"this_property": ["Our DFT code, r²SCAN single point (16 atoms, 36 k-points): 22 s on 4 vCPUs (AMD EPYC).", "Our DFT code, HSE06 single point (16 atoms, 36 k-points): 91 s on 16 vCPUs (AMD EPYC).", "Our DFT code, r²SCAN single point with band energies (16 atoms, 54 k-points, bands at 4 k-points): 28 s on 4 vCPUs (AMD EPYC).", "Our DFT code, r²SCAN DFPT Γ-point phonons, permittivity and Born charges with their ground state (16 atoms, 48 k-points, 150-point k-mesh for the density and further k-points of its own for the field's response): 2.8 min on 16 vCPUs (AMD EPYC).", "pydefect, finite-size charge corrections, 16 runs: 2 to 3 s each on 4 vCPUs (AMD EPYC), summing to 34 s.", "Its runs, timed or not, include those on the perfect crystal, and any on an element, but not those behind its hull of competing phases."]}}